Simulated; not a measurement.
{"formula": "ZnAlON", "space_group": "Pca2_1", "property": "refractive index and optical absorption", "method": {"name": "r²SCAN by independent particles, moved to HSE06's gap, without excitons, local fields, phonons or spin–orbit coupling", "program": "dft", "known_error": "In our tests on 54 crystals with direct gaps over 1.2 eV, it missed the refractive index measured below the gap by 3% on average, while Abbe numbers were about a quarter too high, and absorption near the edge was often only half the measured."}, "notes": ["The onsets share the error of HSE06's gap. In our tests on 150 semiconductors to which it gave 1 to 4 eV, HSE06 missed the measured gap by 0.3 eV on average, and was up to about 1 eV too narrow in ionic ones.", "The remaining notes are on the crystal's structure and ground state.", "The gap in r²SCAN is typically 20 to 30% too narrow, by our tests."], "structure": {"cell": {"a": 5.477, "b": 6.311, "c": 5.097}, "sites": [["Zn", "4a", 0.0759, 0.1397, 0], ["Al", "4a", 0.0864, 0.6173, 0.0008], ["O", "4a", 0.0664, 0.1388, 0.4019], ["N", "4a", 0.0964, 0.6099, 0.3679]], "relaxed_in": "r²SCAN", "starting_structure": "a calculated one from the Open Quantum Materials Database"}, "values": {"refractive_index_at_long_wavelengths": 1.96, "electronic_permittivity": 3.82, "refractive_index_at_589_nm": 2.0, "refractive_index_at_589_nm_by_polarisation": {"along a": 1.99, "along b": 2.0, "along c": 2.01}, "birefringence_at_long_wavelengths": 0.013, "birefringence_at_589_nm": 0.015, "abbe_number": 30, "onset_of_direct_absorption_at_1_per_μm_eV": 3.73, "onset_above_band_gap_eV": 0.06, "onset_of_direct_absorption_at_10_per_μm_eV": 4.66, "direct_absorption_at_589_nm_per_μm": 0, "efficiency_of_an_ideal_solar_cell_0.5_μm_thick_by_direct_absorption_percent": 0.5}, "ground_state": {"method": "r²SCAN", "program": "dft", "energy_above_hull_meV_per_atom": 9, "magnetic_order": "none"}, "notes_on_the_results": {"notes": ["Every transition is moved up by 0.93 eV, which makes the least direct gap 3.67 eV, as in HSE06. That is also its band gap.", "The transition across r²SCAN's least direct gap, at Γ, is allowed: its Kane energy 2|p|²/m is 2.04 eV, as a mean over polarisations (0.00 along a, 0.00 along b and 6.1 along c). Another strong transition lies only 0.08 eV higher, and isn't counted.", "Some polarisation reaches 1 per μm at 3.68 eV, and at 4.14 eV all of them do, a spread of 0.46 eV. By axis, it is first reached at 3.76 eV along a, 4.14 eV along b and 3.68 eV along c.", "Up to 11 eV, the mean ε₂, smoothed, has peaks of 4.5 at 8.6 eV and 4.5 at 9.5 eV.", "The remaining notes are on the crystal's structure and ground state.", "The crystal lies 9 meV per atom above another structure of this formula, one from OQMD in space group Pmc2_1."]}, "run_times": {"this_property": ["HSE06 single point with band energies (16 atoms, 54 k-points, bands at 4 k-points): 23 s on 16 vCPUs (AMD EPYC).", "r²SCAN single point with independent-particle optics, 2 runs (16 atoms, 96 k-points): 10 s (1 k-point for the optics, 24 empty bands) and 3.6 min (42 empty bands) on 4 vCPUs (AMD EPYC).", "Together these used 21 vCPU-minutes."]}}